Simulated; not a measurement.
{"formula": "CuSbBO5", "space_group": "C2/c", "property": "electric field gradients and quadrupole couplings", "method": {"name": "r²SCAN+U (U = 3 eV on Cu)", "program": "dft", "known_error": "In our tests on 74 crystals, none a known magnet or with a U, 83 quadrupole couplings lay typically 10% from the measured ones, but small ones can be far off, and in four salts with nearly degenerate d orbitals Fe's Mössbauer splittings were mostly 1.6 to 3 times too large."}, "notes": ["The gradients are for atoms at rest. Vzz is the tensor's principal value of largest size. A coupling is the size of eQVzz/h, for the isotope's tabulated quadrupole moment Q (Stone, IAEA, INDC(NDS)-0833, 2021). A site's number counts its element's sites in the structure's order.", "Spin–orbit coupling is left out, which can move the gradients at and beside Sb. In our tests it moved some heavy elements' by next to nothing, and Bi's in Bi₂Se₃ by over half.", "The gradients are those of the magnetic state, whose order, uneven filling of the orbitals or slight distortion can give a site a gradient or an asymmetry that the structure's symmetry forbids. Where it makes a site's atoms differ, the largest is given. An NQR line leaves out the hyperfine field of that order, which would split it.", "The remaining notes are on the crystal's structure and ground state.", "In our tests on ten oxides and oxychlorides of divalent Cu, the gap in r²SCAN with a U missed measured ones by 0.4 eV on average, and was from 1.0 too narrow to 0.4 too wide.", "r²SCAN+U can choose the wrong magnetic order, or give one to a crystal that really has none."], "caution": "Some of these results are doubtful; see the notes after them.", "structure": {"cell": {"a": 6.728, "b": 7.822, "c": 7.12, "beta": 117.42}, "sites": [["Cu", "4e", 0, 0.3534, 0.25], ["Sb", "4a", 0, 0, 0], ["B", "4e", 0, 0.6778, 0.25], ["O", "4e", 0, 0.1075, 0.25], ["O", "8f", 0.0876, 0.2238, 0.6328], ["O", "8f", 0.1736, 0.4514, 0.8923]], "relaxed_in": "r²SCAN+U (U = 3 eV on Cu)", "starting_structure": "a calculated one from the Alexandria database"}, "values": {"sites": {"Cu": {"Vzz_1e21_V_per_m2": -15.5, "asymmetry": 0.87, "Vzz_axis": "at 87° to its shortest bond (to O)", "isotope": "63Cu", "quadrupole_coupling_size_MHz": 82.6, "highest_NQR_line_MHz": 46.2}, "Sb": {"Vzz_1e21_V_per_m2": -8.12, "asymmetry": 0.74, "isotope": "121Sb", "quadrupole_coupling_size_MHz": 107, "highest_NQR_line_MHz": 29.4}, "B": {"Vzz_1e21_V_per_m2": 0.59, "asymmetry": 0.77, "isotope": "11B", "quadrupole_coupling_size_MHz": 0.577, "highest_NQR_line_MHz": 0.315}, "O1": {"Vzz_1e21_V_per_m2": -10.7, "asymmetry": 0.72, "isotope": "17O", "quadrupole_coupling_size_MHz": 6.64, "highest_NQR_line_MHz": 1.84}, "O2": {"Vzz_1e21_V_per_m2": 10.7, "asymmetry": 0.44, "isotope": "17O", "quadrupole_coupling_size_MHz": 6.6, "highest_NQR_line_MHz": 1.91}, "O3": {"Vzz_1e21_V_per_m2": -9.88, "asymmetry": 0.69, "isotope": "17O", "quadrupole_coupling_size_MHz": 6.12, "highest_NQR_line_MHz": 1.7}}}, "ground_state": {"method": "r²SCAN+U", "program": "dft", "energy_above_hull_meV_per_atom": 95, "magnetic_order": "antiferromagnetic"}, "notes_on_the_results": {"notes": ["By Löwdin's projections, Cu's d orbitals hold 9.26 electrons, and dxy + dx²−y² − (dxz + dyz)/2 − dz² is −0.67, with z along the axis of Vzz. These counts move charge from anions to cations, so they compare only between sites with like neighbours, and to about 0.03 electron. A positive imbalance makes Vzz more positive, but uneven p orbitals, which aren't counted, often outweigh it.", "Where the asymmetry is near 1, Vzz's sign and axis say little.", "The remaining notes are on the crystal's structure and ground state.", "The electrons with a U may settle in several states, and this is the lowest that a search found in this cell."]}, "run_times": {"this_property": ["r²SCAN+U single point with electric field gradients (16 atoms, 256 k-points, spin-polarised): 33 s on 16 vCPUs (AMD EPYC).", "r²SCAN+U single point (16 atoms, 256 k-points, spin-polarised): 39 s on 16 vCPUs (AMD EPYC).", "Together these used 19 vCPU-minutes."]}}